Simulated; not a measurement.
{"formula": "AgPdGaO4", "space_group": "Imma", "property": "band gap under pressure", "method": {"name": "r²SCAN, from cells of slightly less and more volume with the shape and atoms relaxed, at 0 K", "program": "dft", "known_error": "In our tests of r²SCAN on nine mostly stiff crystals without moments, the gap's dE/d ln V was on average 1.0 eV from the measured one and its dE/dP 7 meV per GPa, though a soft crystal's error per GPa can be many times that."}, "notes": ["The remaining notes are on the crystal's structure and ground state.", "r²SCAN puts Cu's and Ag's filled d levels too high, so such a compound's gap is typically 0.8 to 1.5 eV too narrow, and can close."], "caution": "Some of these results are doubtful; see the notes after them.", "values": {"gap_slope_with_pressure_meV_per_GPa": -0.8, "gap_slope_with_log_volume_eV": 0.13, "least_direct_gap_slope_with_log_volume_eV": -1.39, "hydrostatic_bulk_modulus_GPa": 162}, "structure": {"cell": {"a": 6.026, "b": 6.33, "c": 8.724}, "sites": [["Ag", "4e", 0, 0.25, 0.6406], ["Pd", "4a", 0, 0, 0], ["Ga", "4c", 0.25, 0.25, 0.25], ["O", "8h", 0, 0.0462, 0.2313], ["O", "8i", 0.2132, 0.25, 0.0183]], "relaxed_in": "r²SCAN", "starting_structure": "a calculated one from the Alexandria database"}, "ground_state": {"method": "r²SCAN", "program": "dft", "energy_above_hull_meV_per_atom": 46, "band_gap_eV": 0.4, "magnetic_order": "none"}, "notes_on_the_results": {"notes": ["With 2% less and more volume (steps of 0.02 in ln V), and the shape and atoms relaxed, the pressure changes by +3.39 and −3.09 GPa, which is a bulk modulus of 162 GPa. Each 1% of volume changes a by 0.41%, b by 0.21% and c by 0.38%.", "The r²SCAN gap changes by −4 meV when squeezed and by +1 meV when stretched, so dE/d ln V is 0.13 eV and dE/dP is −0.8 meV per GPa. The two sides differ, so that slope is rough.", "The least direct gap changes by +28 meV when squeezed and by −28 meV when stretched, so its dE/d ln V is −1.39 eV and its dE/dP is 8.6 meV per GPa.", "A slope of under 1 eV in the volume is within the method's error, so even its sign is unsure."]}, "run_times": {"this_property": ["r²SCAN relaxation in a fixed cell, 6 runs (14 atoms, 6×6×6 k-mesh): from 8 s (2 steps) to 14 s (4 steps) on 16 vCPUs (AMD EPYC), summing to 68 s.", "r²SCAN single point with band energies, 3 runs (14 atoms, bands at 57 k-points): from 16 s (144 k-points) to 17 s (5×5×5 k-mesh) on 4 vCPUs (AMD EPYC), summing to 49 s.", "Together these used 21 vCPU-minutes."]}}